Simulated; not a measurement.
{"formula": "Sr4MgV3O12", "space_group": "I4/mmm", "property": "magnetic ground state among collinear orders", "method": {"name": "r²SCAN+U (U = 1 eV on V)", "program": "dft", "known_error": "On oxides and halides with a U in our tests, it told rightly whether a magnet has a net moment or is an antiferromagnet in 158 of 184, missed measured ordered moments by 0.3 μB on average, and gave an order to 10 of 11 that really have none. Its competing phases and elements may have used any of our builds. Put on one zero, their energies agreed within 0.13 meV per atom in nine of ten, but about one magnetic run in fifty ended in another state."}, "notes": ["The moments are spins alone, and a site's is that within a sphere whose radius is about 0.4 of its atom's shortest bond.", "A label such as V1 counts that element's sites, in the structure's order.", "A U can give moments to a compound with one d electron that really has none, as it does the metal SrVO₃, and VO₂, whose ions really pair.", "With a U, an order of the d orbitals can distort a crystal far more than it really does."], "caution": "Some of these results are doubtful; see the notes after them.", "structure": {"cell": {"a": 7.755, "c": 7.68}, "sites": [["Sr", "8f", 0.25, 0.25, 0.25], ["Mg", "2a", 0, 0, 0], ["V", "2b", 0, 0, 0.5], ["V", "4c", 0, 0.5, 0], ["O", "4d", 0, 0.5, 0.25], ["O", "4e", 0, 0, 0.2652], ["O", "8i", 0.2643, 0, 0], ["O", "8j", 0.2424, 0.5, 0]], "relaxed_in": "r²SCAN+U (U = 1 eV on V)", "starting_structure": "a calculated one from the Alexandria database"}, "values": {"magnetic_order": "antiferromagnetic", "kind_of_order_is_decided_in_this_method": false, "net_moment_μB_per_formula_unit": 0.0, "site_moments_μB": {"V1": [0.71, -0.71], "V2": [0.03, -0.03, 0.0], "O2": [0.04, -0.04]}, "list_of_orders": [{"order": "the ground state's order (spins opposed in half of the V1–V1 pairs at 6.69 Å)", "energy_meV_per_magnetic_atom": -1.0}, {"order": "spins opposed in all of the V1–V1 pairs at 6.69 Å", "energy_meV_per_magnetic_atom": -0.1}, {"order": "parallel spins", "energy_meV_per_magnetic_atom": 0}, {"order": "no moments", "energy_meV_per_magnetic_atom": 464}]}, "ground_state": {"method": "r²SCAN+U", "program": "dft", "energy_above_hull_meV_per_atom": 80}, "notes_on_the_results": {"notes": ["By their coarse meshes of k-points, the list's energies can be several meV off.", "The crystal's relaxation began in space group Im-3m with 20 atoms in the primitive cell, and didn't keep that symmetry.", "The magnetic order is undecided, since the lowest states are too close to rank with confidence. One of them has a net moment of 1.0 μB per formula unit, and the values are for another. Spins are opposed in half of the V1–V1 pairs at 6.69 Å and in all at 7.68 Å. The spins form alternating (011) layers, 5.5 Å apart. In the usual cubic axes of the undistorted crystal, they are (110) layers. With its spins parallel, the net moment is 1.00 μB per formula unit, which counts the spin outside the spheres too.", "This is the lowest state found from four collinear starts. The list's distances and energies, per magnetic atom, are from rougher runs with fewer k-points, on the structure relaxed from parallel spins. With the full k-points, and relaxed only where that promised a gain, this state lies 1.0 meV per magnetic atom below parallel spins. Relaxing this order promised next to no gain, so its structure is the one to which the parallel start relaxed. The gap depends on the order: in r²SCAN+U and on the same k-points, another state, with a net moment of 1.0 μB per formula unit, has a gap that is 0.09 eV narrower. In the list, the state at +464 is a metal. The atoms that count as magnetic here are 1/3 of the V.", "The electrons with a U may settle in several states, and this is the lowest that a search found in this cell. The orbitals with a U have less symmetry than the starting structure, and the atoms were free to follow. A run that starts from free atoms' orbitals, with high parallel spins, ends instead in a metal. That lies 3 meV per atom above the lowest state that a search of the orbitals finds, with both on a starting guess that a learned potential had relaxed and DFT hadn't."]}}